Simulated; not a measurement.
{"material": "TiB₂ on AlGaN₂(10-10)", "family": "contacts to nitride semiconductors", "design": {"semiconductor": "AlGaN2", "face": "(10-10)", "contact": "TiB2"}, "name": "TiB₂ on AlGaN₂(10-10)", "semiconductor": "AlGaN2", "semiconductor_face": "(10-10)", "contact": "TiB2", "contact_structure": "AlB₂ type", "contact_space_group": "P6/mmm", "spin": "none, so any magnetic order is left out", "terminating_element": null, "segregated_element": null, "method": "Periodic cells of alternating semiconductor and contact, each with two interfaces and its own orientation of the contact, which takes the strain. The learned potential PET-MAD chose each cell's endings and arrangement. Our DFT code then relaxed all but the semiconductor's middle in r²SCAN (with that build's own PAW datasets, at 510 eV). That build's own runs of the bulk crystals set its energies and levels against tables of the crystals' lattices, energies of formation and HSE06 band edges. Those tables and the comparison with measurements were made beforehand, with older builds of our DFT code. A barrier joins r²SCAN's Fermi level to the bulk's HSE06 band edges through the electrostatic potential in that middle, with spin–orbit coupling in the valence edge. It is the named face's, and the interface energy is the mean of that face's and the opposite one's. The interface energy is against the bulk semiconductor and the strained contact, whose strain energy is the learned potential's, at the chemical potentials given, which are in the middle of any range that is left free, and against the pure element for any added atoms. That with no reservoir has each cell at the potentials that favour it least, of those that the two crystals allow with the difference between the two mixed elements held as given. A relaxation has settled once its forces are under 0.12 eV/Å and the next step promises under 0.03 eV, or once they are under 0.35 eV/Å and two steps have gained under 0.03 eV.", "check_against_measurements": {"summary": "This method failed its comparison with measurements on such contacts. Against published electron barriers of 13 contacts on GaN and AlN, it was 1.16 eV off (root mean square), though studies of n-type and p-type layers differ by more than that among themselves. Within one study, the difference between two contacts was 1.00 eV off, which is worse than the 0.42 eV of predicting none. AlGaN₂, BN, most compounds and interface energies are unchecked. That comparison came before the search was made to favour stoichiometric faces, and a rerun of most of its cases was still worse than predicting none. The calculated gaps of GaN and AlN are 3.15 and 5.61 eV, against a measured 3.43 (Liu et al., MRS Proceedings) and 6.02 (Physical Review B 82, 075208, 2010). So these values are this method's, and aren't known to be a real contact's.", "properties": {}}, "notes": ["this face is nonpolar, but the ordered crystal's two sides differ, so the barrier is one side's, and is rough, as the potential's slope in the semiconductor's middle is followed in a straight line to the face", "every interface is clean and at 0 K; the search lets the outer 3 to 4 Å of each crystal mix, which for a reactive metal can take up most or all of the contact, as that may be only 11 Å thick", "the search is short and can miss the lowest arrangement, and the barriers have no image lowering or band bending", "the k-mesh is shifted to leave out the zone's centre, so states at a band's very edge aren't sampled; a negative barrier means that the Fermi level lies in the band, and its size is rough", "VASP supplied the band edges' small steps from the k-mesh to the true extrema, and the spin–orbit shift", "the two mixed elements' chemical potentials differ as the energies of formation of AlN and GaN do, or as nearly as the contact allows", "in choosing the cells, any more or less N than a stoichiometric face has was priced at whichever end of the semiconductor's range of chemical potentials favours it least", "AlGaN₂ is an ordered crystal, which stands for the alloy with equal parts"], "electron_barrier_eV": 1.79, "hole_barrier_eV": 2.39, "hse06_band_gap_eV": 4.18, "interface_energy_J_per_m2": 1.73, "interface_energy_with_no_reservoir_J_per_m2": 3.62, "values_are": "means over the cells", "cells_without_a_result": 0, "barrier_standard_error_eV": 0.19, "barrier_standard_error_is": "from the 0.27 eV by which such a contact's cells usually scatter", "chemical_potentials_against_the_elements_eV": {"Al": -2.6, "Ga": -0.65, "N": -0.65, "Ti": -1.68, "B": -0.84}, "cells": [{"contact_face": "(0001)", "contact_strains_percent": [4.0, -2.7], "area_angstrom2": 32.1, "formula": "Al16B32Ga16N34Ti20", "electron_barrier_eV": 1.74, "hole_barrier_eV": 2.44, "interface_energy_J_per_m2": 1.55, "rough_electron_barrier_at_the_opposite_face_eV": 1.39, "k_mesh": [6, 6, 1], "largest_force_eV_per_angstrom": 0.093, "relaxation_settled": true, "thickest_mixed_layer_angstrom": 0.0, "contact_atoms": 52, "contact_atoms_over_3.6_angstrom_from_the_semiconductors": 30, "structure_from_the_learned_potential": {"lattice_angstrom": [[3.145, 5.098, 0.0], [-3.145, 5.098, 0.0], [-1.565, 2.48, 37.12]], "species": ["Ti", "Ti", "Ti", "Ti", "B", "B", "B", "B", "B", "B", "B", "B", "Ti", "Ti", "Ti", "Ti", "N", "N", "Ga", "Ga", "Al", "Al", "N", "N", "N", "N", "Ga", "Ga", "Al", "N", "Al", "N", "Ga", "N", "Ga", "N", "Al", "N", "Al", "N", "Ga", "N", "Ga", "N", "Al", "N", "Al", "N", "Ga", "N", "Ga", "N", "Al", "N", "Al", "N", "Ga", "N", "Ga", "N", "Al", "N", "Al", "N", "Ga", "N", "Ga", "N", "Al", "Al", "N", "N", "N", "N", "Ga", "Ga", "Al", "Al", "N", "N", "N", "N", "Ti", "Ti", "Ti", "Ti", "B", "B", "B", "B", "B", "B", "B", "B", "Ti", "Ti", "Ti", "Ti", "B", "B", "B", "B", "B", "B", "B", "B", "Ti", "Ti", "Ti", "Ti", "B", "B", "B", "B", "B", "B", "B", "B"], "cartesian_positions_angstrom": [[-0.004, 6.691, -15.258], [-0.004, 1.593, -15.258], [1.569, 4.138, -15.256], [-1.577, 4.138, -15.256], [1.569, 5.84, -13.684], [-1.576, 5.84, -13.684], [-1.576, 7.54, -13.646], [1.569, 7.54, -13.646], [-0.004, 10.088, -13.639], [-0.004, 4.991, -13.639], [-0.004, 3.276, -13.632], [-0.004, 8.374, -13.632], [1.571, 4.241, -12.098], [-1.575, 4.241, -12.098], [-0.002, 1.516, -12.041], [-0.002, 6.613, -12.041], [1.57, 5.664, -10.62], [-1.576, 5.664, -10.62], [-1.575, 7.63, -10.251], [1.571, 7.63, -10.251], [1.573, 5.106, -8.716], [-1.572, 5.106, -8.716], [1.574, 3.224, -8.52], [-1.572, 3.224, -8.52], [-0.0, 5.678, -7.787], [-0.0, 0.58, -7.787], [0.001, 7.626, -7.655], [0.001, 2.528, -7.655], [0.001, 5.108, -5.912], [-0.0, 3.218, -5.887], [0.001, 0.011, -5.912], [-0.0, 8.315, -5.887], [-1.573, 2.55, -4.994], [1.573, 5.681, -4.994], [1.573, 2.55, -4.994], [-1.573, 5.681, -4.994], [1.573, 5.109, -3.178], [1.573, 3.217, -3.178], [-1.573, 5.109, -3.178], [-1.573, 3.217, -3.178], [0.0, 2.55, -2.27], [0.0, 0.584, -2.27], [0.0, 7.647, -2.27], [0.0, 5.681, -2.27], [0.0, 0.012, -0.454], [0.0, 8.314, -0.454], [0.0, 5.109, -0.454], [0.0, 3.217, -0.454], [1.573, 2.55, 0.454], [-1.573, 5.681, 0.454], [-1.573, 2.55, 0.454], [1.573, 5.681, 0.454], [-1.573, 5.109, 2.27], [-1.573, 3.217, 2.27], [1.573, 5.109, 2.27], [1.573, 3.217, 2.27], [0.0, 7.647, 3.178], [0.0, 5.681, 3.178], [0.0, 2.55, 3.178], [0.0, 0.584, 3.178], [0.0, 5.109, 4.994], [0.0, 3.217, 4.994], [0.0, 0.012, 4.994], [0.0, 8.314, 4.994], [-1.572, 2.56, 5.929], [1.572, 5.691, 5.866], [1.573, 2.56, 5.929], [-1.573, 5.691, 5.866], [-1.572, 5.116, 7.628], [1.573, 5.116, 7.628], [-1.572, 3.222, 7.826], [1.573, 3.222, 7.826], [0.0, 0.618, 8.464], [0.0, 5.716, 8.464], [0.0, 7.658, 8.778], [0.0, 2.56, 8.778], [0.002, 10.15, 10.144], [0.002, 5.052, 10.144], [0.002, 8.376, 10.765], [0.002, 3.279, 10.765], [-1.571, 5.726, 10.983], [1.575, 5.726, 10.983], [1.574, 4.036, 12.166], [-1.572, 4.037, 12.166], [0.002, 1.594, 12.17], [0.002, 6.692, 12.17], [0.002, 10.032, 13.753], [0.002, 4.934, 13.753], [-1.571, 7.471, 13.774], [1.574, 7.471, 13.774], [0.001, 3.219, 13.808], [0.001, 8.316, 13.808], [1.574, 5.766, 13.833], [-1.572, 5.766, 13.833], [1.575, 4.071, 15.404], [-1.57, 4.071, 15.404], [0.002, 1.522, 15.407], [0.002, 6.62, 15.407], [0.002, 10.022, 17.019], [1.575, 7.474, 17.022], [-1.57, 7.474, 17.022], [0.002, 4.925, 17.019], [0.002, 8.313, 17.024], [1.575, 5.764, 17.028], [-1.57, 5.764, 17.028], [0.002, 3.215, 17.024], [1.576, 4.071, 18.633], [0.003, 6.619, 18.634], [0.003, 1.522, 18.634], [-1.57, 4.071, 18.633], [0.003, 10.022, 20.244], [1.576, 7.474, 20.243], [-1.57, 7.474, 20.243], [0.003, 4.925, 20.244], [0.003, 8.312, 20.241], [1.576, 5.764, 20.245], [-1.57, 5.764, 20.245], [0.003, 3.215, 20.241]]}, "structure_relaxed_in_r2scan": {"lattice_angstrom": [[3.145, 5.098, 0.0], [-3.145, 5.098, 0.0], [-1.569, 2.462, 37.086]], "species": ["Ti", "Ti", "Ti", "Ti", "B", "B", "B", "B", "B", "B", "B", "B", "Ti", "Ti", "Ti", "Ti", "N", "N", "Ga", "Ga", "Al", "Al", "N", "N", "N", "N", "Ga", "Ga", "Al", "N", "Al", "N", "Ga", "N", "Ga", "N", "Al", "N", "Al", "N", "Ga", "N", "Ga", "N", "Al", "N", "Al", "N", "Ga", "N", "Ga", "N", "Al", "N", "Al", "N", "Ga", "N", "Ga", "N", "Al", "N", "Al", "N", "Ga", "N", "Ga", "N", "Al", "Al", "N", "N", "N", "N", "Ga", "Ga", "Al", "Al", "N", "N", "N", "N", "Ti", "Ti", "Ti", "Ti", "B", "B", "B", "B", "B", "B", "B", "B", "Ti", "Ti", "Ti", "Ti", "B", "B", "B", "B", "B", "B", "B", "B", "Ti", "Ti", "Ti", "Ti", "B", "B", "B", "B", "B", "B", "B", "B"], "cartesian_positions_angstrom": [[-0.002, 6.707, -15.254], [-0.002, 1.609, -15.254], [1.571, 4.149, -15.251], [-1.574, 4.149, -15.251], [1.571, 5.857, -13.685], [-1.574, 5.857, -13.685], [-1.574, 7.56, -13.629], [1.571, 7.56, -13.629], [-0.002, 10.107, -13.646], [-0.002, 5.009, -13.646], [-0.002, 3.291, -13.608], [-0.002, 8.388, -13.608], [1.571, 4.267, -12.09], [-1.574, 4.267, -12.09], [-0.001, 1.536, -12.058], [-0.001, 6.634, -12.058], [1.572, 5.657, -10.605], [-1.574, 5.657, -10.605], [-1.574, 7.604, -10.251], [1.572, 7.604, -10.251], [1.572, 5.104, -8.724], [-1.573, 5.104, -8.724], [1.572, 3.223, -8.517], [-1.573, 3.223, -8.517], [-0.0, 5.678, -7.774], [-0.0, 0.581, -7.774], [-0.0, 7.629, -7.66], [-0.0, 2.532, -7.66], [-0.0, 5.108, -5.921], [-0.0, 3.217, -5.879], [-0.0, 0.01, -5.921], [-0.0, 8.314, -5.879], [-1.573, 2.55, -4.994], [1.573, 5.681, -4.994], [1.573, 2.55, -4.994], [-1.573, 5.681, -4.994], [1.573, 5.109, -3.178], [1.573, 3.217, -3.178], [-1.573, 5.109, -3.178], [-1.573, 3.217, -3.178], [0.0, 2.55, -2.27], [0.0, 0.584, -2.27], [0.0, 7.647, -2.27], [0.0, 5.681, -2.27], [0.0, 0.012, -0.454], [0.0, 8.314, -0.454], [0.0, 5.109, -0.454], [0.0, 3.217, -0.454], [1.573, 2.55, 0.454], [-1.573, 5.681, 0.454], [-1.573, 2.55, 0.454], [1.573, 5.681, 0.454], [-1.573, 5.109, 2.27], [-1.573, 3.217, 2.27], [1.573, 5.109, 2.27], [1.573, 3.217, 2.27], [0.0, 7.647, 3.178], [0.0, 5.681, 3.178], [0.0, 2.55, 3.178], [0.0, 0.584, 3.178], [0.0, 5.109, 4.994], [0.0, 3.217, 4.994], [0.0, 0.012, 4.994], [0.0, 8.314, 4.994], [-1.573, 2.563, 5.946], [1.573, 5.696, 5.855], [1.573, 2.563, 5.946], [-1.573, 5.696, 5.855], [-1.572, 5.128, 7.631], [1.573, 5.128, 7.631], [-1.572, 3.234, 7.819], [1.573, 3.234, 7.819], [0.001, 0.633, 8.449], [0.001, 5.731, 8.449], [0.0, 7.668, 8.801], [0.0, 2.57, 8.801], [0.001, 10.162, 10.142], [0.001, 5.064, 10.142], [0.001, 8.374, 10.739], [0.001, 3.277, 10.739], [-1.572, 5.732, 10.962], [1.574, 5.732, 10.962], [1.574, 4.036, 12.148], [-1.571, 4.036, 12.148], [0.001, 1.581, 12.168], [0.001, 6.679, 12.168], [0.002, 10.026, 13.731], [0.002, 4.929, 13.731], [-1.571, 7.469, 13.748], [1.574, 7.469, 13.748], [0.002, 3.214, 13.79], [0.002, 8.312, 13.79], [1.574, 5.758, 13.811], [-1.571, 5.758, 13.811], [1.574, 4.067, 15.385], [-1.571, 4.067, 15.385], [0.002, 1.517, 15.386], [0.002, 6.615, 15.386], [0.002, 10.02, 16.992], [1.574, 7.471, 16.993], [-1.571, 7.471, 16.993], [0.002, 4.922, 16.992], [0.002, 8.308, 17.003], [1.574, 5.759, 17.004], [-1.571, 5.759, 17.004], [0.002, 3.21, 17.003], [1.574, 4.067, 18.605], [0.002, 6.616, 18.605], [0.002, 1.519, 18.605], [-1.571, 4.067, 18.605], [0.002, 10.02, 20.218], [1.574, 7.472, 20.215], [-1.571, 7.472, 20.215], [0.002, 4.923, 20.218], [0.002, 8.308, 20.22], [1.574, 5.762, 20.221], [-1.571, 5.762, 20.221], [0.002, 3.21, 20.22]]}}, {"contact_face": "(11-20)", "contact_strains_percent": [-2.4, -2.7], "area_angstrom2": 32.1, "formula": "Al18B29Ga20N40Ti18", "electron_barrier_eV": 1.85, "hole_barrier_eV": 2.33, "interface_energy_J_per_m2": 1.9, "rough_electron_barrier_at_the_opposite_face_eV": 1.98, "k_mesh": [6, 6, 1], "largest_force_eV_per_angstrom": 0.088, "relaxation_settled": true, "thickest_mixed_layer_angstrom": 0.4, "contact_atoms": 47, "contact_atoms_over_3.6_angstrom_from_the_semiconductors": 26, "structure_from_the_learned_potential": {"lattice_angstrom": [[3.145, 5.098, 0.0], [-3.145, 5.098, 0.0], [-0.003, 4.752, 39.806]], "species": ["Ti", "Ti", "B", "B", "B", "B", "B", "B", "B", "B", "Ti", "Ti", "Ti", "Ti", "N", "Ga", "Ga", "N", "N", "N", "N", "Al", "Al", "Ga", "N", "N", "Ga", "N", "Al", "Al", "N", "N", "N", "Ga", "Ga", "Al", "N", "Al", "N", "Ga", "N", "Ga", "N", "Al", "N", "Al", "N", "Ga", "N", "Ga", "N", "Al", "N", "Al", "N", "Ga", "N", "Ga", "N", "Al", "N", "Al", "N", "Ga", "N", "Ga", "N", "Al", "N", "Al", "N", "Ga", "N", "Ga", "N", "Al", "Al", "N", "N", "N", "N", "Ga", "Ga", "N", "Al", "Al", "N", "N", "N", "Ga", "Ga", "B", "Ti", "Ti", "N", "Ti", "Ti", "B", "B", "B", "B", "B", "B", "B", "Ti", "Ti", "B", "Ti", "Ti", "B", "B", "B", "B", "Ti", "Ti", "B", "B", "B", "B", "Ti", "Ti", "B", "B", "B", "B"], "cartesian_positions_angstrom": [[-1.571, 5.454, -17.501], [1.574, 5.44, -17.47], [-0.012, 2.047, -17.477], [0.016, 7.145, -17.477], [0.014, 8.849, -17.477], [-0.012, 3.751, -17.476], [-0.036, 4.617, -16.004], [0.04, 9.714, -16.004], [0.0, 6.29, -15.989], [0.003, 1.192, -15.99], [-1.57, 2.903, -15.933], [1.575, 2.898, -15.922], [-1.574, 5.503, -14.354], [1.574, 5.278, -14.28], [1.569, 3.194, -13.967], [0.131, 7.731, -13.218], [-0.141, 2.64, -13.218], [-0.004, 5.711, -13.109], [0.002, 0.616, -13.109], [0.026, 8.311, -11.37], [-0.029, 3.213, -11.369], [-0.005, 5.104, -11.315], [0.006, 10.202, -11.316], [-1.574, 7.644, -10.479], [1.573, 5.67, -10.427], [-1.573, 5.684, -10.427], [1.571, 7.634, -10.425], [1.572, 3.203, -8.652], [1.573, 5.097, -8.61], [-1.573, 5.108, -8.609], [-1.574, 3.211, -8.625], [0.001, 5.677, -7.713], [-0.002, 0.58, -7.713], [-0.004, 7.642, -7.72], [0.003, 2.545, -7.72], [0.001, 5.106, -5.895], [0.001, 3.21, -5.908], [0.0, 0.008, -5.895], [-0.002, 8.308, -5.908], [-1.573, 2.55, -4.994], [1.573, 5.681, -4.994], [1.573, 2.55, -4.994], [-1.573, 5.681, -4.994], [1.573, 5.109, -3.178], [1.573, 3.217, -3.178], [-1.573, 5.109, -3.178], [-1.573, 3.217, -3.178], [0.0, 2.55, -2.27], [0.0, 0.584, -2.27], [0.0, 7.647, -2.27], [0.0, 5.681, -2.27], [0.0, 0.012, -0.454], [0.0, 8.314, -0.454], [0.0, 5.109, -0.454], [0.0, 3.217, -0.454], [1.573, 2.55, 0.454], [-1.573, 5.681, 0.454], [-1.573, 2.55, 0.454], [1.573, 5.681, 0.454], [-1.573, 5.109, 2.27], [-1.573, 3.217, 2.27], [1.573, 5.109, 2.27], [1.573, 3.217, 2.27], [0.0, 7.647, 3.178], [0.0, 5.681, 3.178], [0.0, 2.55, 3.178], [0.0, 0.584, 3.178], [0.0, 5.109, 4.994], [0.0, 3.217, 4.994], [0.0, 0.012, 4.994], [0.0, 8.314, 4.994], [-1.578, 2.553, 5.9], [1.571, 5.686, 5.9], [1.578, 2.553, 5.9], [-1.572, 5.686, 5.9], [-1.567, 5.111, 7.701], [1.569, 5.112, 7.701], [1.585, 3.217, 7.731], [-1.584, 3.217, 7.731], [0.0, 0.573, 8.599], [0.0, 5.706, 8.614], [0.001, 2.542, 8.595], [0.0, 7.661, 8.672], [0.001, 3.249, 10.37], [0.002, 10.223, 10.392], [0.001, 5.141, 10.403], [-0.0, 8.33, 10.589], [1.606, 5.755, 11.269], [-1.604, 5.755, 11.27], [-1.488, 2.645, 11.462], [1.489, 2.646, 11.464], [0.002, 3.501, 13.146], [-1.458, 5.228, 13.163], [1.464, 5.227, 13.163], [0.002, 6.632, 13.506], [-1.528, 7.655, 14.63], [1.529, 7.654, 14.633], [0.0, 9.396, 14.651], [0.001, 0.867, 14.657], [0.001, 4.211, 14.719], [0.001, 5.913, 14.818], [0.0, 8.511, 16.187], [0.0, 1.705, 16.19], [-0.0, 3.394, 16.226], [-1.591, 5.095, 16.222], [1.592, 5.095, 16.223], [-0.001, 6.808, 16.259], [1.574, 7.655, 17.745], [-1.574, 7.655, 17.744], [-0.001, 4.249, 17.745], [0.0, 9.348, 17.742], [-0.001, 5.956, 17.757], [-0.0, 0.86, 17.742], [1.575, 5.104, 19.262], [-1.574, 5.104, 19.263], [-0.0, 1.703, 19.267], [-0.001, 6.8, 19.272], [-0.001, 3.406, 19.268], [-0.001, 8.503, 19.266], [-1.573, 7.652, 20.796], [1.572, 7.654, 20.799], [-0.001, 9.348, 20.786], [-0.0, 4.251, 20.786], [0.002, 0.859, 20.788], [-0.004, 5.956, 20.789]]}, "structure_relaxed_in_r2scan": {"lattice_angstrom": [[3.145, 5.098, 0.0], [-3.145, 5.098, 0.0], [-0.001, 4.746, 39.78]], "species": ["Ti", "Ti", "B", "B", "B", "B", "B", "B", "B", "B", "Ti", "Ti", "Ti", "Ti", "N", "Ga", "Ga", "N", "N", "N", "N", "Al", "Al", "Ga", "N", "N", "Ga", "N", "Al", "Al", "N", "N", "N", "Ga", "Ga", "Al", "N", "Al", "N", "Ga", "N", "Ga", "N", "Al", "N", "Al", "N", "Ga", "N", "Ga", "N", "Al", "N", "Al", "N", "Ga", "N", "Ga", "N", "Al", "N", "Al", "N", "Ga", "N", "Ga", "N", "Al", "N", "Al", "N", "Ga", "N", "Ga", "N", "Al", "Al", "N", "N", "N", "N", "Ga", "Ga", "N", "Al", "Al", "N", "N", "N", "Ga", "Ga", "B", "Ti", "Ti", "N", "Ti", "Ti", "B", "B", "B", "B", "B", "B", "B", "Ti", "Ti", "B", "Ti", "Ti", "B", "B", "B", "B", "Ti", "Ti", "B", "B", "B", "B", "Ti", "Ti", "B", "B", "B", "B"], "cartesian_positions_angstrom": [[-1.572, 5.475, -17.477], [1.574, 5.46, -17.445], [-0.011, 2.068, -17.462], [0.014, 7.165, -17.462], [0.012, 8.865, -17.464], [-0.012, 3.768, -17.463], [-0.041, 4.628, -15.983], [0.042, 9.726, -15.984], [0.002, 6.314, -15.966], [-0.002, 1.217, -15.967], [-1.572, 2.93, -15.933], [1.575, 2.913, -15.913], [-1.572, 5.511, -14.358], [1.573, 5.261, -14.255], [1.573, 3.198, -13.942], [0.151, 7.726, -13.231], [-0.15, 2.63, -13.23], [0.001, 5.711, -13.102], [-0.002, 0.614, -13.102], [0.03, 8.309, -11.368], [-0.03, 3.212, -11.368], [-0.006, 5.101, -11.318], [0.006, 10.198, -11.318], [-1.573, 7.644, -10.492], [1.573, 5.672, -10.423], [-1.573, 5.688, -10.424], [1.573, 7.634, -10.427], [1.573, 3.202, -8.654], [1.573, 5.096, -8.614], [-1.573, 5.107, -8.613], [-1.573, 3.212, -8.621], [0.001, 5.678, -7.713], [-0.001, 0.581, -7.713], [-0.004, 7.642, -7.722], [0.004, 2.544, -7.722], [0.0, 5.106, -5.898], [0.002, 3.211, -5.906], [-0.0, 0.008, -5.898], [-0.002, 8.308, -5.906], [-1.573, 2.55, -4.994], [1.573, 5.681, -4.994], [1.573, 2.55, -4.994], [-1.573, 5.681, -4.994], [1.573, 5.109, -3.178], [1.573, 3.217, -3.178], [-1.573, 5.109, -3.178], [-1.573, 3.217, -3.178], [0.0, 2.55, -2.27], [0.0, 0.584, -2.27], [0.0, 7.647, -2.27], [0.0, 5.681, -2.27], [0.0, 0.012, -0.454], [0.0, 8.314, -0.454], [0.0, 5.109, -0.454], [0.0, 3.217, -0.454], [1.573, 2.55, 0.454], [-1.573, 5.681, 0.454], [-1.573, 2.55, 0.454], [1.573, 5.681, 0.454], [-1.573, 5.109, 2.27], [-1.573, 3.217, 2.27], [1.573, 5.109, 2.27], [1.573, 3.217, 2.27], [0.0, 7.647, 3.178], [0.0, 5.681, 3.178], [0.0, 2.55, 3.178], [0.0, 0.584, 3.178], [0.0, 5.109, 4.994], [0.0, 3.217, 4.994], [0.0, 0.012, 4.994], [0.0, 8.314, 4.994], [-1.579, 2.551, 5.904], [1.572, 5.686, 5.897], [1.579, 2.551, 5.904], [-1.572, 5.686, 5.897], [-1.568, 5.11, 7.704], [1.568, 5.11, 7.704], [1.587, 3.215, 7.728], [-1.587, 3.215, 7.728], [-0.0, 0.573, 8.594], [-0.0, 5.704, 8.609], [-0.0, 2.537, 8.593], [0.0, 7.658, 8.683], [-0.0, 3.246, 10.355], [0.0, 10.218, 10.401], [-0.0, 5.141, 10.415], [0.0, 8.324, 10.586], [1.604, 5.745, 11.263], [-1.605, 5.746, 11.263], [-1.484, 2.634, 11.463], [1.485, 2.635, 11.462], [0.0, 3.494, 13.139], [-1.454, 5.232, 13.166], [1.453, 5.23, 13.165], [0.001, 6.641, 13.507], [-1.528, 7.66, 14.65], [1.528, 7.661, 14.646], [0.001, 9.402, 14.626], [0.001, 0.882, 14.658], [0.0, 4.211, 14.71], [0.0, 5.926, 14.81], [-0.001, 8.517, 16.182], [0.001, 1.72, 16.192], [-0.001, 3.41, 16.225], [-1.592, 5.106, 16.212], [1.592, 5.107, 16.211], [0.001, 6.817, 16.253], [1.575, 7.663, 17.734], [-1.576, 7.664, 17.738], [0.0, 4.26, 17.739], [0.001, 9.358, 17.731], [-0.0, 5.965, 17.75], [-0.001, 0.872, 17.735], [1.574, 5.116, 19.256], [-1.574, 5.112, 19.256], [0.002, 1.712, 19.265], [-0.0, 6.812, 19.265], [-0.001, 3.417, 19.262], [-0.0, 8.516, 19.262], [-1.573, 7.664, 20.787], [1.572, 7.665, 20.791], [-0.001, 9.359, 20.78], [0.002, 4.262, 20.781], [0.002, 0.87, 20.785], [-0.004, 5.967, 20.784]]}}], "notes_on_the_results": {"notes": ["the search could add or remove atoms at the chemical potentials given, as if from a reservoir, and the interface energy includes what that gained; had the two crystals been their only source, with pure elements left over or the alloy's proportions shifted, the same cells would give 3.62 J/m², or less if those elements reacted in turn"]}, "run_times": ["structure search with the learned potential PET-MAD, 2 runs (118 to 125 atoms): 593 to 650 s each on 16 vCPUs (AMD EPYC).", "r²SCAN relaxation of a contact's cell in our DFT code, 2 runs (118 to 125 atoms): 195 s each on 16 vCPUs (Intel Xeon).", "r²SCAN single point of a contact's cell in our DFT code, 2 runs (118 to 125 atoms): 71 to 117 s each on 16 vCPUs (AMD EPYC, Intel Xeon).", "r²SCAN single point of the bulk semiconductor in our DFT code (4 atoms): 4 s on 16 vCPUs (AMD EPYC).", "r²SCAN single points of the bulk references in our DFT code, 4 runs (2 to 12 atoms): 4 to 5 s each on 8 vCPUs (AMD EPYC, Intel Xeon).", "r²SCAN single points of the bulk references in our DFT code, 3 runs (1 to 4 atoms): 4 to 7 s each on 16 vCPUs (AMD EPYC)."]}